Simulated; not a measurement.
{"formula": "InAlCl4", "space_group": "Pnma", "property": "large polarons", "method": {"name": "r²SCAN+rVV10, by Fröhlich's model and Feynman's solution of it, from the band masses, the Born charges and the vibrations at Γ, with the response to a field in r²SCAN", "program": "dft", "known_error": "In our tests on six simple semiconductors and halides, the electrons' coupling lay within 20% of the value that follows from measurements in five (listed by Devreese, arXiv:cond-mat/0004497) and was half of it in CuCl (whose measured phonon we took from memory), and holes, edges of d or f bands and compounds of Pb, Bi or Po weren't tested."}, "notes": ["The remaining notes are on the crystal's structure and ground state.", "The gap of a halide in r²SCAN+rVV10 is typically 25 to 35% too narrow, by our tests."], "caution": "Some of these results are doubtful; see the notes after them.", "structure": {"cell": {"a": 10.509, "b": 6.948, "c": 9.265}, "sites": [["In", "4c", 0.2013, 0.25, 0.2249], ["Al", "4c", 0.0667, 0.25, 0.6874], ["Cl", "4c", 0.2406, 0.25, 0.566], ["Cl", "4c", 0.4014, 0.25, 0.9473], ["Cl", "8d", 0.0667, 0.0011, 0.8247]], "relaxed_in": "r²SCAN+rVV10", "starting_structure": "a measured one from the Crystallography Open Database"}, "values": {"electron_frohlich_coupling": null, "electron_polaron_binding_meV": null, "electron_polaron_mass_m_e": null, "hole_frohlich_coupling": null, "hole_polaron_binding_meV": null, "hole_polaron_mass_m_e": null, "mean_longitudinal_polar_phonon_meV": null}, "ground_state": {"method": "r²SCAN+rVV10", "program": "dft", "energy_above_hull_meV_per_atom": 0, "magnetic_order": "none"}, "notes_on_the_results": {"notes": ["A vibration at Γ is too near zero to tell whether the crystal would distort. It lies at 11i cm⁻¹, and its kinetic energy is 69% Cl and 29% In. The model can't be solved with that vibration. ε∞, which doesn't depend on the vibrations, is 3.15.", "The remaining notes are on the crystal's structure and ground state.", "Its volume ends 5% smaller than in the measured structure from which it began, which is beyond the usual error."]}, "run_times": {"this_property": ["r²SCAN+rVV10 finite-difference Γ-point phonons with their ground state (24 atoms, 16 k-points): 4.3 min on 16 vCPUs (Intel Xeon).", "r²SCAN DFPT permittivity and Born charges with their ground state (24 atoms, 16 k-points, further k-points of its own for the field's response): 33 s on 16 vCPUs (AMD EPYC).", "r²SCAN+rVV10 single point with band energies, 2 runs (24 atoms, 16 k-points): 11 s (bands at 56 k-points) and 33 s (bands at 99 k-points) on 16 vCPUs.", "r²SCAN+rVV10 single point with band energies (24 atoms, 16 k-points, bands at 1 k-point): 23 s on 4 vCPUs (Intel Xeon).", "Together these used 91 vCPU-minutes."]}}